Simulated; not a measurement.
{"formula": "In2CrZr2Se6", "space_group": "C2/m", "property": "electric field gradients and quadrupole couplings", "method": {"name": "r²SCAN+rVV10", "program": "dft", "known_error": "In our tests on 74 crystals, none a known magnet or with a U, 83 quadrupole couplings lay typically 10% from the measured ones, but small ones can be far off, and in four salts with nearly degenerate d orbitals Fe's Mössbauer splittings were mostly 1.6 to 3 times too large."}, "notes": ["The gradients are for atoms at rest. Vzz is the tensor's principal value of largest size. A coupling is the size of eQVzz/h, for the isotope's tabulated quadrupole moment Q (Stone, IAEA, INDC(NDS)-0833, 2021). A site's number counts its element's sites in the structure's order.", "Spin–orbit coupling is left out, which can move the gradients at and beside In. In our tests it moved some heavy elements' by next to nothing, and Bi's in Bi₂Se₃ by over half.", "The gradients are those of the magnetic state, whose order, uneven filling of the orbitals or slight distortion can give a site a gradient or an asymmetry that the structure's symmetry forbids. Where it makes a site's atoms differ, the largest is given. An NQR line leaves out the hyperfine field of that order, which would split it.", "The remaining notes are on the crystal's structure and ground state.", "r²SCAN+rVV10 can choose the wrong magnetic order, or give one to a crystal that really has none."], "caution": "Some of these results are doubtful; see the notes after them.", "structure": {"cell": {"a": 6.58, "b": 11.399, "c": 7.898, "beta": 106.07}, "sites": [["In", "4g", 0, 0.1672, 0], ["Cr", "2c", 0, 0, 0.5], ["Zr", "4h", 0, 0.3285, 0.5], ["Se", "4i", 0.2574, 0, 0.305], ["Se", "8j", 0.2413, 0.1648, 0.709]], "relaxed_in": "r²SCAN+rVV10", "starting_structure": "a calculated one from the Alexandria database"}, "values": {"sites": {"In": {"Vzz_1e21_V_per_m2": -3.28, "asymmetry": 0.32, "Vzz_axis": "at 41° to its shortest bond (to Se)", "isotope": "115In", "quadrupole_coupling_size_MHz": 61.2, "highest_NQR_line_MHz": 10.1}, "Cr": {"Vzz_1e21_V_per_m2": 5.12, "asymmetry": 0.3, "isotope": "53Cr", "quadrupole_coupling_size_MHz": 18.6, "highest_NQR_line_MHz": 9.42}, "Zr": {"Vzz_1e21_V_per_m2": -1.62, "asymmetry": 0.97, "isotope": "91Zr", "quadrupole_coupling_size_MHz": 6.9, "highest_NQR_line_MHz": 1.83}, "Se1": {"Vzz_1e21_V_per_m2": -3.9, "asymmetry": 0.22}, "Se2": {"Vzz_1e21_V_per_m2": 7.77, "asymmetry": 0.74}}}, "ground_state": {"method": "r²SCAN+rVV10", "program": "dft", "energy_above_hull_meV_per_atom": 59, "magnetic_order": "antiferromagnetic", "kind_of_order_is_decided_in_this_method": false}, "notes_on_the_results": {"notes": ["By Löwdin's projections, In's p orbital along the axis of Vzz holds 0.39 electrons, and the two across it 0.33 each on average. These counts move charge from anions to cations, so they compare only between sites with like neighbours, and to about 0.03 electron. In our tests an imbalance of under 0.2 electron followed the gradient poorly.", "Where the asymmetry is near 1, Vzz's sign and axis say little.", "The remaining notes are on the crystal's structure and ground state.", "The magnetic order is undecided, since the lowest states are too close to rank with confidence.", "Calculated moments can open a gap as narrow as this crystal's in one that is really a metal, as r²SCAN's do in TaSe₂, though a real gap may also be wider."]}, "run_times": {"this_property": ["r²SCAN+rVV10 single point with electric field gradients, 2 runs (22 atoms, spin-polarised): 87 s (189 k-points) and 2.4 min (360 k-points) on 16 vCPUs (AMD EPYC).", "r²SCAN+rVV10 single point (22 atoms, 192 k-points, spin-polarised): 1.8 min on 16 vCPUs (AMD EPYC).", "Together these used 89 vCPU-minutes."]}}